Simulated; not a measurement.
{"formula": "LaAs2P3", "space_group": "P2_1/m", "property": "phonon spectrum", "method": {"name": "harmonic phonons by finite displacements in r²SCAN", "program": "The DFT code for the forces and phonopy 4.13 for the interpolation, with our own scripts for the force constants and sums", "known_error": "In our tests on crystals that r²SCAN makes metals without moments, the entropy at 298 K was typically 2% from the measured one and at worst 13% too low (13 crystals), the highest optical frequency at Γ, without any longitudinal shift, typically 4% and at worst 14% (14), and the zone's boundary wasn't tested."}, "notes": ["The force constants are from frozen waves at 8 distinct wavevectors, on a superlattice that is at least 9 Å across. The softest waves were calculated again with more k-points.", "The electrons are smeared by 0.15 eV, which weakens any anomaly that comes from the Fermi surface.", "On a superlattice under 10 Å across the displacements may be off by 5% or more, since it has few of the long waves on which they rest.", "The sums over the modes are given whether or not the crystal survives to each temperature, and leave out anharmonicity, thermal expansion and the electrons' part.", "The k-points can move a metal's low modes far: in our tests a denser mesh raised one by half in one metal, and made a large imaginary one real in another.", "An instability that the Fermi surface causes between the calculated wavevectors could be missed, as could a weak one to a uniform strain.", "The Debye temperature is that of a Debye spectrum with the same mean frequency, and can lie far from the usual one, which rests on the sound waves.", "The dispersion's lines are in the reciprocal axes of the conventional cell, and run from Γ up to the wave that doubles the primitive cell. A point with * is interpolated, which is least sure for the lowest branches, and can make a real mode imaginary. On a superlattice under 10 Å across, a low mode with * can be off by half or more, as one was in our test of HfVGe.", "Wavevectors q are in the reciprocal axes of the conventional cell."], "caution": "Some of these results are doubtful; see the notes after them.", "values": {"has_imaginary_modes": false, "highest_frequency_cm-1": 469, "optical_frequencies_at_gamma_cm-1": [54, 59, 78, 79, 81, 86, 111, 115, 119, 136, 138, 147, 150, 154, 166, 172, 199, 222, 230, 246, 247, 269, 273, 334, 334, 335, 346, 398, 400, 424, 439, 440, 469], "frequencies_at_zone_boundary_cm-1": {"q = (1/2, 0, 0)": [19, 39, 44, 69, 71, 77, 81, 85, 95, 104, 110, 117, 132, 133, 139, 144, 150, 163, 175, 185, 218, 230, 246, 247, 275, 281, 332, 336, 339, 353, 393, 402, 424, 436, 444, 467], "q = (1/2, 0, 1/2)": [33, 46, 56, 58, 68, 69, 82, 96, 107, 111, 120, 123, 127, 137, 151, 156, 158, 168, 173, 192, 205, 225, 253, 262, 266, 274, 330, 332, 338, 353, 392, 401, 422, 437, 441, 462], "q = (0, 1/2, 0)": [33, 33, 47, 47, 69, 69, 79, 79, 103, 103, 116, 116, 141, 141, 154, 154, 161, 161, 191, 191, 213, 213, 246, 246, 271, 271, 335, 335, 342, 342, 402, 402, 439, 439, 445, 445], "q = (1/2, 1/2, 0)": [34, 34, 55, 55, 78, 78, 86, 86, 103, 103, 119, 119, 134, 134, 145, 145, 158, 158, 182, 182, 211, 211, 247, 247, 278, 278, 335, 335, 346, 346, 400, 400, 441, 441, 442, 442], "q = (0, 0, 1/2)": [41, 48, 62, 62, 67, 71, 98, 108, 110, 111, 118, 128, 131, 133, 144, 145, 153, 166, 171, 203, 208, 233, 254, 262, 266, 271, 333, 334, 337, 348, 393, 399, 421, 440, 441, 465], "q = (0, 1/2, 1/2)": [50, 50, 64, 64, 75, 75, 104, 104, 109, 109, 122, 122, 131, 131, 156, 156, 168, 168, 175, 175, 218, 218, 255, 255, 269, 269, 336, 336, 343, 343, 398, 398, 438, 438, 443, 443], "q = (1/2, 1/2, 1/2)": [50, 50, 57, 57, 71, 71, 80, 80, 110, 110, 132, 132, 136, 136, 153, 153, 163, 163, 181, 181, 209, 209, 256, 256, 269, 269, 333, 333, 345, 345, 399, 399, 436, 436, 442, 442]}, "dispersion_cm-1": {"(ζ, 0, 0)": {"ζ = 0": [0, 0, 0, 54, 59, 78, 79, 81, 86, 111, 115, 119, 136, 138, 147, 150, 154, 166, 172, 199, 222, 230, 246, 247, 269, 273, 333, 334, 335, 346, 398, 400, 424, 439, 440, 469], "ζ = 1/4*": [30, 31, 49, 54, 68, 72, 77, 80, 95, 103, 112, 118, 134, 135, 142, 147, 153, 164, 175, 192, 220, 229, 246, 247, 272, 277, 333, 335, 337, 349, 397, 400, 424, 438, 442, 468], "ζ = 1/2": [19, 39, 44, 69, 71, 77, 81, 85, 95, 104, 110, 117, 132, 133, 139, 144, 150, 163, 175, 185, 218, 230, 246, 247, 275, 281, 332, 336, 339, 353, 393, 402, 424, 436, 444, 467]}, "(0, ζ, 0)": {"ζ = 0": [0, 0, 0, 54, 59, 78, 79, 81, 86, 111, 115, 119, 136, 138, 147, 150, 154, 166, 172, 199, 222, 230, 246, 247, 269, 273, 333, 334, 335, 346, 398, 400, 424, 439, 440, 469], "ζ = 1/4*": [18, 24, 44, 49, 63, 69, 73, 84, 96, 111, 115, 123, 124, 144, 151, 153, 154, 166, 177, 202, 213, 224, 246, 246, 270, 272, 334, 335, 337, 345, 400, 401, 427, 440, 441, 461], "ζ = 1/2": [33, 33, 47, 47, 69, 69, 79, 79, 103, 103, 116, 116, 141, 141, 154, 154, 161, 161, 191, 191, 213, 213, 246, 246, 271, 271, 335, 335, 342, 342, 402, 402, 439, 439, 445, 445]}, "(0, 0, ζ)": {"ζ = 0": [0, 0, 0, 54, 59, 78, 79, 81, 86, 111, 115, 119, 136, 138, 147, 150, 154, 166, 172, 199, 222, 230, 246, 247, 269, 273, 333, 334, 335, 346, 398, 400, 424, 439, 440, 469], "ζ = 1/4*": [31, 33, 54, 61, 64, 72, 81, 96, 97, 110, 113, 121, 136, 139, 143, 146, 157, 158, 188, 190, 217, 232, 250, 253, 268, 272, 332, 336, 336, 347, 396, 400, 422, 440, 441, 467], "ζ = 1/2": [41, 48, 62, 62, 67, 71, 98, 108, 110, 111, 118, 128, 131, 133, 144, 145, 153, 166, 171, 203, 208, 233, 254, 262, 266, 271, 333, 334, 337, 348, 393, 399, 421, 440, 441, 465]}}, "density_of_states": {"bin_width_cm-1": 25, "percent_of_modes": [0, 6, 9, 7, 10, 10, 8, 5, 5, 3, 8, 1, 0, 10, 1, 4, 3, 8, 2]}, "mean_frequency_cm-1": 212, "mean_frequency_by_element_cm-1": {"La": 99, "As": 150, "P": 290}, "debye_temperature_of_the_mean_frequency_K": 406, "widest_gap_cm-1": 49, "branch_groups": [{"branches": 22, "range_cm-1": [0, 233], "kinetic_energy_percent": {"As": 43, "P": 31, "La": 27}}, {"branches": 4, "range_cm-1": [245, 281], "kinetic_energy_percent": {"P": 51, "As": 45}}, {"branches": 4, "range_cm-1": [330, 353], "kinetic_energy_percent": {"P": 81, "As": 19}}, {"branches": 2, "range_cm-1": [391, 402], "kinetic_energy_percent": {"P": 98}}, {"branches": 4, "range_cm-1": [421, 469], "kinetic_energy_percent": {"P": 99}}], "zero_point_energy_meV_per_atom": 39.3, "vibrational_free_energy_meV_per_atom": {"50 K": 39, "100 K": 35, "200 K": 17, "298 K": -11, "600 K": -137, "1000 K": -363}, "vibrational_entropy_J_per_K_mol_atoms": {"50 K": 4.1, "100 K": 11.1, "200 K": 22.8, "298 K": 31.3, "600 K": 47.8, "1000 K": 60.3}, "isochoric_heat_capacity_J_per_K_mol_atoms": {"50 K": 6.9, "100 K": 13.5, "200 K": 20.0, "298 K": 22.4, "600 K": 24.2, "1000 K": 24.7}, "isochoric_specific_heat_at_298_K_J_per_g_K": 0.351, "mean_on_site_force_constant_N_per_m": {"La": 100, "As": 131, "P": 181}, "rms_displacement_along_one_axis_at_298_K_Å": {"La": 0.106, "As": 0.116, "P": 0.096}, "rms_displacement_along_one_axis_at_0_K_Å": {"La": 0.04, "As": 0.047, "P": 0.051}, "rms_displacement_by_axis_at_298_K_Å": {"La": {"a": 0.119, "b": 0.098, "c": 0.086}, "As": {"a": 0.116, "b": 0.109, "c": 0.106}, "P": {"a": 0.1, "b": 0.09, "c": 0.095}}}, "structure": {"cell": {"a": 4.967, "b": 9.854, "c": 5.771, "beta": 107.26}, "sites": [["La", "2e", 0.0807, 0.25, 0.3861], ["As", "4f", 0.2785, 0.5517, 0.3778], ["P", "2e", 0.2837, 0.25, 0.9325], ["P", "4f", 0.3841, 0.593, 0.0219]], "relaxed_in": "r²SCAN", "starting_structure": "a calculated one, made by putting other elements into a structure from the Materials Project or the Crystallography Open Database and relaxing it with the learned potential PET-OMat"}, "ground_state": {"method": "r²SCAN", "program": "dft", "energy_above_hull_meV_per_atom": 11, "magnetic_order": "none"}, "notes_on_the_results": {"notes": ["The zone's boundary is listed only where a wave doubles the cell. The softest mode there has 54% of its kinetic energy on As, 36% on La and 10% on P. As moves furthest.", "It's calculated as a metal, without LO–TO splitting, so if the real crystal has a gap, the top of each band of modes may be too low.", "The remaining notes are on the crystal's structure and ground state.", "The ground state's bands, in r²SCAN, touch or overlap only slightly, and that functional can close a real gap."]}, "run_times": {"this_property": ["r²SCAN single point, 98 runs: from 17 s (12 atoms, 320 k-points) to 2.2 min (24 atoms, 320 k-points) on 16 vCPUs (AMD EPYC), summing to 96 min.", "phonopy, phonon spectrum and thermal properties from given force constants (12 atoms): 2 s on 4 vCPUs (AMD EPYC).", "phonopy, phonon density of states from given force constants (12 atoms): 2 s on 4 vCPUs (AMD EPYC).", "phonopy, phonon dispersion from given force constants (12 atoms): 2 s on 4 vCPUs (AMD EPYC).", "Together these used 26 vCPU-hours."]}}